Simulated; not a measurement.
{"formula": "TiRuRhGa", "space_group": "F-43m", "property": "Seebeck coefficient against doping and temperature", "of": {"carriers": "holes"}, "method": {"name": "Boltzmann equation at a constant relaxation time, on r²SCAN's bands with spin–orbit coupling", "program": "The DFT code and BoltzTraP2 26.3.1", "known_error": "In our tests on six undoped semimetals at 300 K, it had the wrong sign in four, and missed the measured coefficients by 9 to 177 μV/K. In later tests with the DFT code on ScAs and WSi₂, whose bands overlap by over 1 eV, it had the right signs, and missed their small coefficients by up to 7 μV/K. Our only test on a doped crystal whose bands overlap by over 0.1 eV in r²SCAN was Cu₃SbSe₄, which is really a semiconductor, and there it missed measured coefficients by up to 340 μV/K."}, "notes": ["BoltzTraP2 interpolated the bands from 485 k-points that symmetry leaves distinct, and misses further points near the edges by about 1 meV.", "In an intermetallic compound of a transition metal, HSE06 can make the gap far too wide.", "Each mass is that of one parabolic band with as many holes and the same conductivity or Seebeck coefficient. Those are of the holes alone, and count the undoped crystal's own among them.", "While one sign of carrier conducts, the coefficient depends on how the relaxation time changes with energy, and not on its length. The second set of values has scattering in proportion to the density of states, which in doped crystals missed measurements by more, nearly always falling short, and sometimes had the wrong sign. Among undoped semimetals it had the measured sign in CoSi, NbP, NbAs, TaAs and ScAs, but on r²SCAN's bands not in Fe₂VAl.", "Doping only moves the Fermi level in the static crystal's bands, which is crude at 10²¹ per cm³. Phonon drag and polarons are left out, and whether the crystal can be so doped or so heated isn't calculated."], "caution": "Some of these results are doubtful; see the notes after them.", "structure": {"cell": {"a": 6.054}, "sites": [["Ti", "4a", 0, 0, 0], ["Ru", "4c", 0.25, 0.25, 0.25], ["Rh", "4d", 0.75, 0.75, 0.75], ["Ga", "4b", 0.5, 0.5, 0.5]], "relaxed_in": "r²SCAN", "starting_structure": "a calculated one from the Alexandria database"}, "values": {"net_doping_per_cm3": [1e+18, 1e+19, 1e+20, 1e+21], "seebeck_coefficient_microvolt_per_K": {"300 K": [-39, -36, -8, 20], "600 K": [-24, -22, -1, 40], "900 K": [-9, -7, 7, 56]}, "seebeck_coefficient_with_scattering_by_density_of_states_microvolt_per_K": {"300 K": [82, 82, 71, 3], "600 K": [71, 70, 63, 8], "900 K": [66, 65, 61, 14]}, "conductivity_over_relaxation_time_1e18_per_ohm_m_s": {"300 K": [25, 25, 23, 83], "600 K": [33, 33, 33, 82], "900 K": [43, 43, 43, 81]}, "undoped_seebeck_coefficient_microvolt_per_K": {"300 K": -39, "600 K": -25, "900 K": -9}, "undoped_seebeck_coefficient_with_scattering_by_density_of_states_microvolt_per_K": {"300 K": 82, "600 K": 71, "900 K": 66}, "undoped_conductivity_over_relaxation_time_1e18_per_ohm_m_s": {"300 K": 25, "600 K": 33, "900 K": 43}, "undoped_carriers_of_each_sign_per_cm3": {"300 K": 1.4e+20, "600 K": 2e+20, "900 K": 2.9e+20}, "fermi_level_below_the_valence_band_top_eV": {"300 K": [0.21, 0.21, 0.24, 0.57], "600 K": [0.24, 0.24, 0.27, 0.56], "900 K": [0.28, 0.28, 0.3, 0.55]}, "conductivity_mass_in_electron_masses": {"300 K": [0.26, 0.26, 0.26, 0.34], "600 K": [0.27, 0.27, 0.27, 0.35], "900 K": [0.29, 0.29, 0.29, 0.35]}, "seebeck_mass_in_electron_masses": {"300 K": [0.61, 0.61, 0.62, 0.67], "600 K": [0.59, 0.59, 0.6, 0.67], "900 K": [0.61, 0.61, 0.61, 0.68]}, "highest_power_factor_over_relaxation_time_1e10_W_per_m_K2_s": {"300 K": 4.3, "600 K": 14, "900 K": 25}, "doping_at_that_power_factor_per_cm3": {"300 K": 4e+20, "600 K": 7e+20, "900 K": 1e+21}, "seebeck_coefficient_at_that_power_factor_microvolt_per_K": {"300 K": 33, "600 K": 46, "900 K": 56}, "overlap_of_these_bands_eV": 0.22}, "ground_state": {"method": "r²SCAN", "program": "dft", "energy_above_hull_meV_per_atom": 0, "magnetic_order": "none"}, "notes_on_the_results": {"notes": ["The undoped crystal's own electrons and holes change the coefficient by 10 μV/K or more up to 10²⁰ per cm³ at 300 K, up to 10²⁰ at 600 K and up to 10²⁰ at 900 K, and the second set's often at heavier doping and lower temperature too. Those values, of which some even have their sign reversed, hang on the overlap, and on giving electrons and holes the same relaxation time. HSE06 gives these bands a gap of 0.09 eV.", "The bands have an overlap of 0.22 eV, against an overlap of 0.24 eV without spin–orbit coupling. A narrow gap or an overlap can change much with the method, and these results with it.", "Within 0.3 eV of their top, the valence bands have maxima at Γ (one valley) and at Γ (one valley, shared by 2 bands, 0.19 eV lower).", "If the real crystal has a gap, even HSE06 may leave it too narrow or closed, since the structure was relaxed without one, which can move the bonds that set it.", "The undoped values hang on the overlap, and the coefficient above all on the assumption that electrons and holes have the same relaxation time. At 300, 600 and 900 K the two sets disagree even in its sign, so the bands alone don't settle it.", "The highest power factor is sought among the dopings of 10¹⁷ to 10²¹ per cm³ that give the coefficient the carriers' own sign, and leave the Fermi level within 0.5 eV of the overlap. At 900 K it is still rising at one of those limits. At 300, 600 and 900 K its coefficient is under 100 μV/K in size, so the carriers' own conduction of heat would leave a poor thermoelectric."]}, "run_times": {"this_property": ["r²SCAN+SOC single point with band energies, 2 runs (4 atoms, 1,024 k-points): 14 s (bands at 35 k-points) and 22 s (bands at 108 k-points) on 4 vCPUs (AMD EPYC).", "r²SCAN+SOC single point with band energies, 2 runs (4 atoms, 1,024 k-points): 11 s (bands at 159 k-points) and 14 s (bands at 215 k-points) on 16 vCPUs (AMD EPYC).", "BoltzTraP2, band interpolation and Boltzmann transport (4 atoms, 14 bands, 485 irreducible k-points): 43 s on 4 vCPUs (AMD EPYC).", "BoltzTraP2, band interpolation and search for valleys (4 atoms, 14 bands, 485 irreducible k-points): 50 s on 4 vCPUs (Intel Xeon).", "Together these used 15 vCPU-minutes."]}}